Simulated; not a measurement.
{"formula": "C12H11Cl2HgNO3", "space_group": "P-1", "property": "band gap", "method": {"name": "HSE06, without phonons or spin–orbit coupling, but for the values that name the coupling", "program": "dft", "known_error": ""}, "notes": ["The change that spin–orbit coupling makes to the gap is from HSE06 made self-consistent with it.", "Coordinates of k are in the reciprocal axes of the conventional cell."], "values": {"band_gap_eV": 3.45, "gap_type": "direct", "valence_top_at": "zone-boundary point k = (0.5, 0, 0.5)", "conduction_bottom_at": "zone-boundary point k = (0.5, 0, 0.5)", "least_direct_gap_eV": 3.45, "band_gap_with_spin_orbit_eV": 3.45, "least_direct_gap_with_spin_orbit_eV": 3.45}, "structure": {"cell": {"a": 7.047, "b": 9.527, "c": 10.587, "alpha": 72.25, "beta": 76.83, "gamma": 72.54}, "sites": [["N", "2i", 0.1427, 0.1096, 0.076], ["H", "2i", 0.0932, 0.2167, 0.5498], ["H", "2i", 0.0915, 0.5612, 0.3617], ["H", "2i", 0.1683, 0.0219, 0.477], ["H", "2i", 0.2525, 0.2437, 0.9008], ["H", "2i", 0.2979, 0.5924, 0.1378], ["H", "2i", 0.2977, 0.3138, 0.6808], ["H", "2i", 0.3504, 0.9876, 0.5802], ["H", "2i", 0.3563, 0.4237, 0.5142], ["H", "2i", 0.4292, 0.0291, 0.7937], ["H", "2i", 0.4177, 0.7649, 0.9252], ["H", "2i", 0.4826, 0.6146, 0.365], ["Hg", "2i", 0.0277, 0.3335, 0.1714], ["C", "2i", -0.0018, 0.8009, 0.3523], ["C", "2i", 0.012, 0.9448, 0.2779], ["C", "2i", 0.1034, 0.6738, 0.3013], ["C", "2i", 0.1317, 0.9669, 0.1489], ["C", "2i", 0.2181, 0.6901, 0.177], ["C", "2i", 0.2325, 0.8369, 0.0981], ["C", "2i", 0.2332, 0.9431, 0.565], ["C", "2i", 0.2463, 0.1278, 0.9537], ["C", "2i", 0.3245, 0.7896, 0.5365], ["C", "2i", 0.3407, 0.8615, 0.967], ["C", "2i", 0.346, 0.0069, 0.8943], ["C", "2i", 0.4179, 0.3415, 0.6008], ["O", "2i", 0.087, 0.9265, 0.6811], ["O", "2i", 0.269, 0.6752, 0.5956], ["O", "2i", 0.4742, 0.7999, 0.4343], ["Cl", "2i", 0.2636, 0.5054, 0.9214], ["Cl", "2i", 0.2935, 0.2671, 0.2999]], "relaxed_in": "r²SCAN+rVV10", "starting_structure": "a measured one from the Crystallography Open Database"}, "ground_state": {"method": "r²SCAN+rVV10", "program": "dft", "energy_above_hull_meV_per_atom": 239, "band_gap_eV": 2.71, "band_gap_with_spin_orbit_eV": 2.71, "magnetic_order": "none"}, "notes_on_the_results": {"notes": ["The remaining notes are on the crystal's structure and ground state.", "Its volume ends 5% smaller than in the measured structure from which it began. The calculation leaves out thermal and zero-point expansion."]}, "run_times": {"this_property": ["HSE06 single point with band energies (60 atoms, 18 k-points, bands at 6 k-points): 55 s on 32 vCPUs (Intel Xeon).", "HSE06 single point with band energies (60 atoms, 8 k-points, bands at 1 k-point): 20 s on 16 vCPUs (AMD EPYC).", "HSE06+SOC single point with band energies (60 atoms, 8 k-points, bands at 1 k-point): 5.1 min on 32 vCPUs (Intel Xeon).", "Together these used 3.3 vCPU-hours."]}}